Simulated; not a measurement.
{"material": "amorphous SiO₂/largely crystalline HfO₂ with an oxide layer of 75% Ga and 25% W", "family": "dipole layers between amorphous silica and largely crystalline hafnia", "design": {"dopant": "W", "codopant": "Ga", "share": 75}, "added_cations_1e14_per_cm2": {"Ga": 5.44, "W": 1.81}, "method": "Learned potentials made this structure. NEP89 quenched the two films, and PET-MAD relaxed them, and then, with every mass set to 25 u, melted the middle of the stack at 5000 K, held it at 3200 K for 4.5 ps, cooled it to 1400 K in 9 ps and then to 100 K, and relaxed it. r²SCAN at 500 eV (PAW, Γ point, dipole correction) then relaxed it for up to 12 steps, towards 0.12 eV/Å. Atoms tagged 0 stayed where the potentials put them, and those tagged 2 moved as one body. The undoped stacks' and crystalline oxides' values were calculated beforehand in the DFT code, with the same PAW files. A threshold shift is the vacuum step of a blank, which is the same stack with a layer of HfO₂, less this stack's.", "check_against_measurements": "This method missed its check: for six elements, differences between mean shifts were 0.32 V off, where 0.25 was allowed and predicting no change gives 0.44. That supports a large change's direction, and not its size. The other quantities are unchecked. No measured shift was compared for Ga. No measured shift was compared for W.", "limits": "There is no silicon channel, gate metal or fixed charge, and the layer was put at the interface by hand. The potentials have no explicit long-range electrostatics. PET-MAD's energies favour large dipoles more than r²SCAN's do, so it probably exaggerates differences between layers. The slab's free faces can set its gap. The melt's height is fixed by an assumed volume for each oxide, which the added thickness mostly repeats.", "note": "This is one small glass. Its step scatters from glass to glass by 0.6 to 1.2 V, depending on the layer, so only the mean of many is a prediction. A state's shares are as the DFT code divides it among the atoms, and another division would give other shares.", "zero_of_the_shifts": "The blank only adds HfO₂ to HfO₂, which should shift nothing, yet its vacuum step lies 0.26 ± 0.05 V from that of the stack with no layer, for an unknown cause. So the zero of these shifts is unsure by about that much, and those from the blank were mostly more negative than the measured ones.", "threshold_shift_of_all_cells_V": {"mean": 0.185, "standard_error": 0.071, "cells": 127, "mean_from_the_stack_with_no_layer": 0.453}, "r2SCAN": {"vacuum_step_hafnia_less_silica_eV": -1.73, "slab_gap_eV": 3.927, "highest_filled_state_shares": {"Si": 0.0, "O": 0.94, "Hf": 0.01, "Ga": 0.05, "W": 0.0}, "lowest_empty_state_shares": {"Si": 0.0, "O": 0.43, "Hf": 0.12, "Ga": 0.03, "W": 0.42}, "threshold_shift_V": 0.104, "largest_force_left_eV_per_angstrom": 0.055, "dopants": {"Ga": {"effective_coordination_number": 3.96, "oxygen_bond_angstrom": 1.866, "share_of_its_oxygens_on_Si": 0.06, "share_of_its_oxygens_on_Hf": 0.65}, "W": {"effective_coordination_number": 4.01, "oxygen_bond_angstrom": 1.796, "share_of_its_oxygens_on_Si": 0.12, "share_of_its_oxygens_on_Hf": 0.5}}, "Si_O_Si_bridges": 48, "oxygens_on_one_Si": 1, "O_O_bonds": 0}, "structure_from_the_learned_potentials": {"cell_angstrom": [10.5, 10.5, 29.0], "elements": "Si Si O O Si O O Si O Si Si Si O O O O Si Si O O O O Si O O O O O Si O Si O O O O O Si O Si O Si O O O O O O O O O Si O Si Si Si Si O Si O O O O O Si Si O O O O O O Si O O O O O O Hf O O O O O Hf O O Hf O Hf O O Hf O O O Hf Hf O Hf Hf O O Hf O O O O Hf Hf O Hf Hf Hf O O O O Hf O O O O O O O Hf O Hf Hf O O Hf O O O O Hf Hf Hf O Hf O O Ga O O O O Ga O Ga O Ga O O O O W O Ga W O O O O Ga", "tags": "10011110111001011101001010100101101010011100011111101000111000010011101011221221211222222111112112122221121222212121111222111111212221212121112211111111111111111111111", "positions_angstrom": [[7.197, 4.348, 12.211], [10.06, 7.42, 6.196], [2.42, 7.739, 7.335], [3.713, 8.23, 9.684], [10.281, 0.868, 12.333], [0.583, 3.472, 9.296], [6.12, 5.858, 9.735], [6.4, 3.985, 6.743], [5.42, 10.4, 10.41], [2.412, 1.554, 11.798], [7.552, 1.255, 12.384], [7.18, 6.887, 5.89], [9.618, 8.591, 7.248], [3.872, 1.137, 12.288], [2.889, 2.609, 8.259], [0.727, 9.185, 9.452], [0.596, 3.454, 10.899], [7.456, 4.936, 9.413], [6.654, 5.325, 5.8], [0.117, 4.899, 11.376], [2.307, 5.9, 5.539], [6.117, 7.909, 5.159], [4.952, 5.33, 10.766], [0.992, 3.598, 6.733], [4.108, 4.261, 9.897], [8.722, 7.001, 5.33], [9.958, 7.458, 11.163], [6.251, 1.048, 8.306], [8.091, 9.01, 7.613], [5.592, 4.58, 12.019], [3.432, 8.661, 8.185], [2.025, 0.69, 10.49], [1.29, 1.195, 13.06], [0.709, 1.144, 8.18], [7.518, 3.837, 10.599], [4.889, 4.062, 7.312], [9.41, 5.955, 11.063], [2.571, 5.163, 8.013], [4.986, 8.916, 5.784], [1.919, 8.106, 11.563], [1.517, 0.047, 9.066], [10.394, 9.932, 11.687], [0.806, 8.001, 5.292], [0.138, 6.085, 6.957], [6.625, 2.439, 6.161], [6.269, 0.357, 12.85], [7.665, 1.051, 10.765], [8.259, 5.642, 12.151], [10.179, 2.187, 11.387], [8.809, 5.827, 9.556], [3.488, 7.954, 11.25], [2.778, 10.134, 8.177], [0.511, 8.637, 10.978], [1.266, 2.675, 8.068], [3.678, 4.028, 8.379], [6.469, 0.862, 6.682], [4.018, 6.461, 11.437], [4.968, 10.451, 11.964], [7.49, 2.808, 12.857], [7.447, 4.266, 7.942], [7.717, 10.283, 6.626], [4.834, 8.659, 7.391], [3.55, 8.438, 5.098], [6.795, 0.27, 9.629], [1.484, 5.181, 6.787], [7.299, 7.582, 7.376], [2.084, 3.106, 11.512], [7.734, 9.533, 9.115], [8.908, 0.774, 13.166], [5.354, 0.035, 5.757], [4.301, 8.999, 12.214], [2.321, 7.546, 5.72], [2.752, 9.805, 18.385], [8.985, 2.71, 15.438], [3.654, 4.313, 23.851], [6.099, 7.808, 23.899], [7.847, 0.853, 20.266], [6.419, 6.056, 22.087], [7.536, 0.808, 22.367], [2.637, 7.767, 20.082], [3.698, 6.053, 21.891], [10.133, 7.736, 15.481], [1.4, 9.278, 13.995], [8.953, 9.555, 21.89], [7.536, 4.307, 22.373], [8.907, 7.808, 23.848], [3.653, 0.809, 23.842], [2.288, 7.805, 22.369], [6.094, 0.803, 23.892], [3.995, 5.987, 19.723], [7.687, 9.597, 18.384], [10.38, 6.652, 17.862], [9.228, 9.582, 19.777], [10.377, 4.49, 19.784], [8.901, 0.81, 23.843], [5.085, 4.255, 20.092], [1.445, 7.976, 18.381], [10.201, 6.056, 23.476], [7.876, 7.788, 20.192], [2.288, 4.307, 22.373], [4.952, 9.554, 23.47], [6.418, 2.558, 22.085], [1.173, 9.556, 22.089], [4.355, 2.14, 16.385], [2.91, 2.125, 18.007], [6.098, 4.303, 23.902], [6.976, 4.806, 13.945], [8.946, 2.561, 21.891], [4.95, 6.054, 23.478], [2.284, 0.808, 22.371], [3.697, 2.564, 21.892], [9.336, 6.206, 19.841], [7.539, 7.805, 22.372], [3.936, 2.48, 19.758], [1.168, 6.055, 22.082], [10.339, 0.819, 20.027], [0.868, 1.147, 16.225], [5.129, 0.654, 19.822], [9.233, 2.587, 19.811], [8.905, 4.313, 23.848], [3.7, 9.553, 21.886], [1.167, 2.556, 22.081], [2.506, 0.966, 20.28], [6.778, 4.393, 16.614], [2.571, 4.164, 20.056], [10.461, 7.867, 20.042], [1.302, 0.818, 18.558], [0.176, 9.589, 18.215], [10.2, 9.555, 23.478], [6.595, 4.308, 18.666], [0.849, 7.804, 23.898], [0.844, 0.808, 23.9], [4.95, 2.556, 23.477], [7.902, 2.522, 18.296], [0.848, 4.304, 23.899], [7.868, 4.287, 20.267], [3.657, 7.807, 23.841], [4.124, 9.358, 19.85], [10.198, 2.556, 23.475], [6.62, 7.687, 18.48], [4.925, 8.644, 17.956], [6.653, 0.874, 18.478], [6.424, 9.554, 22.079], [8.947, 6.058, 21.89], [1.494, 7.796, 14.955], [2.401, 8.318, 16.528], [5.223, 7.695, 20.18], [8.962, 5.251, 15.59], [0.168, 2.551, 18.285], [1.323, 4.338, 18.619], [8.031, 5.986, 18.29], [3.871, 9.619, 16.774], [2.514, 5.92, 18.109], [1.686, 0.286, 14.847], [6.088, 2.336, 15.19], [3.744, 3.904, 15.89], [1.025, 4.283, 16.743], [5.382, 2.673, 18.172], [9.053, 6.738, 16.471], [2.138, 6.17, 14.703], [2.549, 5.206, 16.125], [7.372, 3.592, 15.177], [5.438, 5.978, 18.294], [7.492, 7.634, 16.49], [5.39, 0.386, 16.996], [3.404, 0.478, 15.499], [0.03, 2.768, 16.392]]}, "structure_after_r2SCAN": {"cell_angstrom": [10.5, 10.5, 29.0], "elements": "Si Si O O Si O O Si O Si Si Si O O O O Si Si O O O O Si O O O O O Si O Si O O O O O Si O Si O Si O O O O O O O O O Si O Si Si Si Si O Si O O O O O Si Si O O O O O O Si O O O O O O Hf O O O O O Hf O O Hf O Hf O O Hf O O O Hf Hf O Hf Hf O O Hf O O O O Hf Hf O Hf Hf Hf O O O O Hf O O O O O O O Hf O Hf Hf O O Hf O O O O Hf Hf Hf O Hf O O Ga O O O O Ga O Ga O Ga O O O O W O Ga W O O O O Ga", "tags": "10011110111001011101001010100101101010011100011111101000111000010011101011221221211222222111112112122221121222212121111222111111212221212121112211111111111111111111111", "positions_angstrom": [[7.168, 4.258, 12.253], [10.06, 7.42, 6.196], [2.42, 7.739, 7.335], [3.692, 8.191, 9.675], [10.267, 0.815, 12.351], [0.607, 3.448, 9.329], [6.123, 5.822, 9.768], [6.4, 3.985, 6.743], [5.398, 10.37, 10.397], [2.396, 1.487, 11.834], [7.525, 1.17, 12.399], [7.18, 6.887, 5.89], [9.618, 8.591, 7.248], [3.866, 1.074, 12.299], [2.889, 2.609, 8.259], [0.702, 9.178, 9.459], [0.609, 3.408, 10.934], [7.443, 4.879, 9.442], [6.654, 5.325, 5.8], [0.133, 4.85, 11.429], [2.307, 5.9, 5.539], [6.117, 7.909, 5.159], [4.948, 5.294, 10.788], [0.992, 3.598, 6.733], [4.111, 4.23, 9.902], [8.722, 7.001, 5.33], [9.927, 7.405, 11.183], [6.251, 1.048, 8.306], [8.091, 9.01, 7.613], [5.577, 4.571, 12.065], [3.432, 8.661, 8.185], [2.014, 0.658, 10.501], [1.279, 1.092, 13.091], [0.709, 1.144, 8.18], [7.46, 3.768, 10.618], [4.889, 4.062, 7.312], [9.408, 5.885, 11.115], [2.571, 5.163, 8.013], [4.986, 8.916, 5.784], [1.887, 8.059, 11.552], [1.506, 0.035, 9.067], [10.368, 9.875, 11.708], [0.806, 8.001, 5.292], [0.138, 6.085, 6.957], [6.625, 2.439, 6.161], [6.26, 0.244, 12.854], [7.654, 0.994, 10.78], [8.262, 5.527, 12.201], [10.178, 2.142, 11.416], [8.815, 5.732, 9.609], [3.456, 7.907, 11.237], [2.778, 10.134, 8.177], [0.478, 8.59, 10.973], [1.266, 2.675, 8.068], [3.678, 4.028, 8.379], [6.469, 0.862, 6.682], [3.988, 6.417, 11.434], [4.953, 10.389, 11.955], [7.408, 2.709, 12.872], [7.447, 4.266, 7.942], [7.717, 10.283, 6.626], [4.834, 8.659, 7.391], [3.55, 8.438, 5.098], [6.776, 0.248, 9.628], [1.484, 5.181, 6.787], [7.299, 7.582, 7.376], [2.084, 3.046, 11.566], [7.72, 9.518, 9.111], [8.894, 0.726, 13.183], [5.354, 0.035, 5.757], [4.268, 8.948, 12.201], [2.321, 7.546, 5.72], [2.661, 9.658, 18.554], [8.859, 2.584, 15.594], [3.598, 4.149, 24.04], [6.044, 7.643, 24.088], [7.776, 0.703, 20.444], [6.363, 5.891, 22.276], [7.48, 0.644, 22.556], [2.56, 7.627, 20.267], [3.642, 5.888, 22.08], [10.015, 7.623, 15.618], [1.342, 9.151, 14.117], [8.897, 9.391, 22.079], [7.481, 4.142, 22.562], [8.851, 7.644, 24.037], [3.597, 0.644, 24.031], [2.232, 7.64, 22.558], [6.039, 0.639, 24.081], [3.915, 5.839, 19.91], [7.588, 9.441, 18.59], [10.266, 6.549, 18.026], [9.156, 9.428, 19.964], [10.3, 4.334, 19.936], [8.845, 0.646, 24.032], [5.006, 4.1, 20.267], [1.37, 7.824, 18.559], [10.145, 5.891, 23.665], [7.801, 7.622, 20.382], [2.232, 4.143, 22.562], [4.897, 9.389, 23.659], [6.362, 2.394, 22.274], [1.117, 9.392, 22.278], [4.264, 2.006, 16.557], [2.81, 1.992, 18.205], [6.042, 4.138, 24.091], [6.964, 4.676, 14.031], [8.891, 2.397, 22.08], [4.894, 5.89, 23.667], [2.229, 0.643, 22.56], [3.642, 2.399, 22.081], [9.255, 6.052, 20.019], [7.483, 7.641, 22.561], [3.863, 2.325, 19.939], [1.113, 5.891, 22.271], [10.27, 0.668, 20.236], [0.765, 1.015, 16.329], [5.054, 0.506, 20.0], [9.142, 2.429, 19.989], [8.849, 4.149, 24.037], [3.645, 9.389, 22.075], [1.112, 2.392, 22.27], [2.444, 0.787, 20.467], [6.663, 4.28, 16.774], [2.487, 4.005, 20.254], [10.391, 7.706, 20.231], [1.218, 0.667, 18.761], [0.09, 9.448, 18.412], [10.144, 9.391, 23.667], [6.511, 4.165, 18.838], [0.794, 7.639, 24.087], [0.788, 0.643, 24.089], [4.894, 2.392, 23.666], [7.805, 2.374, 18.48], [0.792, 4.139, 24.088], [7.795, 4.134, 20.447], [3.601, 7.642, 24.03], [4.032, 9.216, 20.029], [10.143, 2.392, 23.664], [6.526, 7.539, 18.672], [4.812, 8.48, 18.142], [6.565, 0.72, 18.654], [6.368, 9.39, 22.268], [8.891, 5.894, 22.079], [1.383, 7.683, 15.108], [2.29, 8.181, 16.688], [5.145, 7.557, 20.374], [8.86, 5.119, 15.772], [0.044, 2.36, 18.442], [1.259, 4.176, 18.793], [7.938, 5.837, 18.467], [3.78, 9.468, 16.936], [2.406, 5.778, 18.31], [1.607, 0.173, 14.954], [5.975, 2.248, 15.312], [3.623, 3.761, 16.082], [0.913, 4.124, 16.935], [5.29, 2.529, 18.339], [8.958, 6.622, 16.633], [1.962, 6.026, 14.87], [2.414, 5.055, 16.273], [7.269, 3.5, 15.324], [5.345, 5.831, 18.488], [7.391, 7.497, 16.69], [5.288, 0.241, 17.174], [3.306, 0.346, 15.673], [-0.089, 2.612, 16.556]]}, "run_times": ["melt and quench of 2 cells with the learned potential PET-MAD, 64 runs (167 atoms): 2,090 to 6,713 s each on 4 vCPUs (AMD EPYC, Intel Xeon).", "r²SCAN relaxation, 127 runs (167 atoms): 114 to 1,337 s each on 16 vCPUs (AMD EPYC, Intel Xeon).", "HSE06 single point, 4 runs (167 atoms): 432 to 1,443 s each on 16 vCPUs (AMD EPYC, Intel Xeon)."]}